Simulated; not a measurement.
{"formula": "BaSr6Ca6", "space_group": "P6/mmm", "property": "electric field gradients and quadrupole couplings", "method": {"name": "r²SCAN", "program": "dft", "known_error": "In our tests on 74 crystals, none a known magnet or with a U, 83 quadrupole couplings lay typically 10% from the measured ones, but small ones can be far off, and in four salts with nearly degenerate d orbitals Fe's Mössbauer splittings were mostly 1.6 to 3 times too large."}, "notes": ["The gradients are for atoms at rest. Vzz is the tensor's principal value of largest size. A coupling is the size of eQVzz/h, for the isotope's tabulated quadrupole moment Q (Stone, IAEA, INDC(NDS)-0833, 2021). A site's number counts its element's sites in the structure's order."], "caution": "Some of these results are doubtful; see the notes after them.", "values": {"sites": {"Ba": {"Vzz_1e21_V_per_m2": -5.34, "asymmetry": 0.11, "Vzz_axis": "along c", "isotope": "137Ba", "quadrupole_coupling_size_MHz": 30.5, "highest_NQR_line_MHz": 15.3}, "Sr1": {"Vzz_1e21_V_per_m2": -1.02, "asymmetry": 0.21, "isotope": "87Sr", "quadrupole_coupling_size_MHz": 7.55, "highest_NQR_line_MHz": 1.25}, "Sr2": {"Vzz_1e21_V_per_m2": -1.88, "asymmetry": 0.15, "isotope": "87Sr", "quadrupole_coupling_size_MHz": 13.9, "highest_NQR_line_MHz": 2.31}, "Sr3": {"Vzz_1e21_V_per_m2": 2.05, "asymmetry": 0.15, "isotope": "87Sr", "quadrupole_coupling_size_MHz": 15.1, "highest_NQR_line_MHz": 2.52}, "Ca": {"Vzz_1e21_V_per_m2": -0.6, "asymmetry": 0.4, "isotope": "43Ca", "quadrupole_coupling_size_MHz": 0.591, "highest_NQR_line_MHz": 0.124}}}, "structure": {"cell": {"a": 7.66, "c": 13.669}, "sites": [["Ba", "1a", 0, 0, 0], ["Sr", "2c", "1/3", "2/3", 0], ["Sr", "2d", "1/3", "2/3", 0.5], ["Sr", "2e", 0, 0, 0.3503], ["Ca", "6i", 0.5, 0, 0.2413]], "relaxed_in": "r²SCAN", "starting_structure": "a calculated one from the Alexandria database"}, "ground_state": {"method": "r²SCAN", "program": "dft", "energy_above_hull_meV_per_atom": 67, "magnetic_order": "antiferromagnetic"}, "notes_on_the_results": {"notes": ["The run for the nuclei lost most of the crystal's weak moments, so its values aren't those of the magnetic state.", "At Sr1, Sr2, Sr3 and Ca, a coarser mesh of k-points may change the gradient by up to a quarter, or by 0.04 × 10²¹ V/m² where it is small.", "The remaining notes are on the crystal's structure and ground state.", "DFT often gives a metal weak moments that the real one lacks, so this one's may not be real.", "In its magnetic order, a distortion strains the crystal by up to 0.5% and shifts atoms by up to 0.02 Å, which is averaged out in the structure that is given."]}, "run_times": {"this_property": ["r²SCAN single point with electric field gradients, 2 runs (26 atoms, spin-polarised): 3.0 min (48 k-points) and 5.3 min (80 k-points) on 16 vCPUs (AMD EPYC)."]}}